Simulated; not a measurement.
{"property": "adsorption energy", "adsorbate": "W(NtBu)2(NMe2)2", "adsorbate_name": "bis(tert-butylimido)bis(dimethylamido)tungsten", "adsorbate_formula": "C12H30N4W", "surface": "bare Ir(111)", "series": ["Adsorption of compounds of W on bare Ir(111), changing the ligands", "Adsorption of W(NtBu)2(NMe2)2 on the close-packed faces of bare metals, changing the metal"], "definition": "The energy of the slab with one adsorbate, less those of the relaxed clean slab and the free adsorbate, so that a negative one means binding. It has no zero-point, thermal or spin–orbit term.", "method": "Plane-wave PAW DFT, with a dipole correction and Gaussian smearing of 0.2 eV, extrapolated to none. r²SCAN+rVV10 relaxed the slabs at a cutoff of 570 eV with a shifted 2×2 mesh, and their energies are single points with a shifted 3×3 mesh. rev-vdW-DF2 and vdW-DF2 each relaxed the lowest structure and its references again, with no search of its own (so a looser form may be lower in it) and with the slab scaled to its own lattice, at 510 eV (570 for vdW-DF2). The free adsorbate is in a box, at Γ with 0.01 eV of smearing, relaxed from a conformer that the learned potential OrbMol chose. The DFT code's cutoffs are the middle of a smooth edge, and its single points have its search for lower electronic states. The slab's runs have no spin, and that with the adsorbate was tested for a magnetic state.", "slab": "The slab was cut from the bulk crystal, with 4 atomic layers. The lowest 2 are held at the bulk's places. Its pattern was then repeated in a wider cell. Its cell has 100 Ir, and one adsorbate on one side, which is 0.63 per nm².", "search": "The learned potential PET-MAD with D3 and another learned potential proposed poses from 240 starts and 48 further moves. DFT took a few steps in 10 trials, and went on to relax 3. The search was for the whole molecule, and didn't look for its reactions, whose products may lie much lower. Starts were put in contact, so a barrier may lie between the gas and a structure here.", "known_errors": "Against 16 measured energies of NH₃ and small organic molecules on Cu, Ag, Au and Pt, r²SCAN+rVV10 failed our check. It missed them by 0.22 eV on average (31% of their mean), always binding too strongly, and changes between like cases by 0.22 eV (42%). The other methods' errors in the energies were 11% in rev-vdW-DF2, 34% in vdW-DF2 and 55% in RPBE (4 cases). None of those adsorbates had W. Against the RPA on its own structures, on Cu, Ru, Mo and TiN, r²SCAN+rVV10 bound molecules more strongly by 0.42 eV on average (44%, in 38 cases), and atoms and radicals by 0.45 eV (12%, in 17). rev-vdW-DF2 did so by 21% and 13%. In 70 random cases, two searches that were at least as thorough as this one differed by over 0.05 eV in five (by up to 1.2 eV, or about 50%), and in a sixth only one of them found a minimum with the molecule whole. So a lower structure is missed in a few per cent or more. In 25 cases, 1.3 to 2 times the area moved the energy by 0.02 eV on average (1%), and 0.19 at most. On ten metallic faces two more held layers moved CO's and O's energies by 0.06 eV on average (2%), and by 0.13 at most. ", "adsorption_energy_eV": {"r²SCAN+rVV10": -3.89, "rev-vdW-DF2": -3.14, "vdW-DF2": -1.59}, "agreement": "The 3 functionals agree on the sign. They span 2.30 eV, or 59% of r²SCAN+rVV10's value.", "log10_of_the_desorption_rate_per_s": {"about": "Only an estimate, which takes the binding energy for the barrier. Its prefactor of 1e16 per second is assumed, and could be off by two or three powers of ten. Each 0.1 eV of error in the energy is about another, and r²SCAN+rVV10 mostly binds too strongly, so the true rate is probably higher, and may lie outside the range. A reaction may come first.", "150 °C": {"r²SCAN+rVV10": -30, "range_over_the_functionals": [-30, -3]}, "300 °C": {"r²SCAN+rVV10": -18, "range_over_the_functionals": [-18, 2]}}, "in_r²SCAN+rVV10": {"geometry": {"about": "A bond here is a distance within 0.4 Å of the sum of two covalent radii, or 0.3 Å with H.", "binding": "Its W is bonded to 1 Ir of the surface; 3 of its N are each bonded to 1 Ir of the surface.", "bonds_to_the_surface": {"adsorbate W (which had bonds to 4 N) to surface Ir": {"ang": [2.61], "bond_index_ICOBI": [0.61]}, "adsorbate N (which had bonds to 2 C and 1 W) to surface Ir": {"ang": [2.13, 2.13], "bond_index_ICOBI": [0.46, 0.46]}, "adsorbate N (which had bonds to 1 C and 1 W) to surface Ir": {"ang": [2.16], "bond_index_ICOBI": [0.43]}}, "height_of_its_lowest_N_over_the_outermost_Ir_ang": 2.21, "its_most_changed_bonds_free_and_adsorbed_ang": {"W–N": [[1.965, 2.219], [1.965, 2.217], [1.766, 1.851], [1.766, 1.769]], "C–N": [[1.436, 1.496], [1.45, 1.47], [1.451, 1.471], [1.45, 1.47]], "C–H": [[1.088, 1.104], [1.088, 1.102], [1.091, 1.101], [1.099, 1.093]]}, "largest_move_in_the_slab_but_for_H_ang": {"Ir": 0.26}, "shortest_distance_to_its_periodic_images_ang": 5.69}, "parts_of_the_energy_eV": {"straining_the_slab": 0.63, "straining_the_adsorbate": 3.69, "between_its_periodic_images_without_the_slab": -0.01, "joining_the_two_in_those_shapes": -8.2}, "rVV10's_term_within_the_whole_eV": -1.77, "bader_charges_e": {"net_on_the_adsorbate's_atoms": 0.22, "at_its_closest_bonds_before_and_after": {"adsorbate W (which had bonds to 4 N)": [2.5, 2.27], "adsorbate N (which had bonds to 2 C and 1 W)": [-1.22, -1.09], "adsorbate N (which had bonds to 1 C and 1 W)": [-1.24, -1.06], "surface Ir": [-0.07, -0.34]}}, "dipole_of_the_free_adsorbate_debye": 0.48, "work_function_clean_and_covered_eV": [5.62, 3.94], "d_band_centre_of_the_clean_site_from_the_fermi_level_eV": {"Ir": -2.31}, "other_relaxed_structures": [{"binding": "3 of its N are each bonded to 1 Ir of the surface.", "closest_bonds": ["adsorbate N (which had bonds to 2 C and 1 W) to surface Ir, 2.13 Å", "adsorbate N (which had bonds to 2 C and 1 W) to surface Ir, 2.14 Å"], "energy_from_the_same_zero_eV": -3.59}], "structure": {"about": "In Å, from the slab's nearest atom, with z along the outward normal.", "cell_ang": [[13.555, 0.0, 0.0], [-6.777, 11.739, 0.0], [0.0, 0.0, 31.0]], "adsorbate": ["W 1.95 -1.33 2.28", "C 4.81 1.71 2.89", "C 3.38 1.30 3.21", "C 2.55 2.59 3.27", "C 3.36 0.68 4.62", "N 2.84 0.29 2.24", "H 4.83 2.41 2.03", "H 5.47 0.88 2.65", "H 5.23 2.25 3.74", "H 1.64 2.48 3.86", "H 3.16 3.37 3.73", "H 2.29 2.94 2.26", "H 4.03 -0.17 4.69", "H 2.35 0.35 4.88", "H 3.68 1.44 5.33", "C 0.33 -1.63 5.97", "C 1.27 -2.55 5.16", "C 2.54 -2.74 6.00", "C 0.59 -3.90 4.91", "N 1.60 -1.95 3.90", "H 0.77 -0.65 6.10", "H -0.64 -1.52 5.48", "H 0.16 -2.07 6.95", "H 3.24 -3.42 5.52", "H 3.04 -1.79 6.17", "H 2.28 -3.17 6.97", "H -0.32 -3.77 4.32", "H 0.32 -4.38 5.86", "H 1.25 -4.57 4.37", "C -1.10 -1.24 2.55", "N -0.03 -0.35 2.10", "C -0.21 0.90 2.85", "H -2.09 -0.81 2.34", "H -1.04 -2.24 2.07", "H -1.00 -1.41 3.63", "H -1.24 1.26 2.72", "H 0.47 1.65 2.47", "H -0.02 0.72 3.91", "C 5.00 -1.98 2.85", "N 3.84 -2.50 2.11", "C 3.66 -3.88 2.58", "H 5.21 -0.96 2.55", "H 5.88 -2.60 2.64", "H 4.79 -2.02 3.93", "H 2.78 -4.35 2.12", "H 3.48 -3.87 3.66", "H 4.55 -4.49 2.37"], "nearest_atoms_of_the_slab": ["Ir 0.00 0.00 0.00", "Ir 4.11 -2.35 0.01", "Ir 2.81 0.16 0.08", "Ir -1.33 -2.36 -0.15", "Ir 4.14 2.43 -0.15", "Ir 2.74 -4.70 -0.16", "Ir 1.38 -2.36 -0.05", "Ir 1.38 2.42 -0.13", "Ir 5.48 -4.68 -0.14", "Ir -2.69 0.04 -0.14", "Ir 5.50 0.04 -0.14", "Ir 6.84 -2.32 -0.13", "Ir 6.84 2.38 -0.15", "Ir 2.76 4.74 -0.14", "Ir -1.31 2.40 -0.13", "Ir 5.48 4.74 -0.14", "Ir 0.04 -4.67 -0.13", "Ir -4.04 -2.32 -0.14", "Ir 4.11 -7.03 -0.13", "Ir -2.67 -4.68 -0.14", "Ir 0.04 4.73 -0.13", "Ir 1.40 -7.03 -0.13"]}}, "as_the_other_functionals_relaxed_it": {"rev-vdW-DF2": {"lattice_longer_by_percent": 0.6, "bond_from_its_W_to_Ir_ang": 2.63}, "vdW-DF2": {"lattice_longer_by_percent": 4.0, "bond_from_its_W_to_Ir_ang": 2.72}}, "orbital_levels_from_the_vacuum_eV": {"about": "An empty level within 1.2 eV of the vacuum is left out.", "r²SCAN+rVV10": {"free_adsorbate": {"highest_filled": -4.67}}}, "runs_below": "They are those on the slab with its adsorbate, and any that ran out of memory. The references' had like inputs, and are left out with their warnings. The first steps were stopped after six on purpose, which the DFT code can call a failure.", "run_times": ["relaxations with a learned potential, and not DFT (147 atoms): 56 s on one shared H100.", "search for poses with the learned potential PET-MAD-S 1.6.0 and D3 (147 atoms): 2,365 s on 16 vCPUs (AMD EPYC).", "run in the DFT code that needed more memory, 8 runs: 163 to 609 s each on 8 vCPUs (AMD EPYC, Intel Xeon).", "r²SCAN+rVV10 first steps from several poses in the DFT code, 3 runs (147 atoms): 1,513 to 3,478 s each on 16 vCPUs (AMD EPYC, Intel Xeon).", "r²SCAN+rVV10 relaxation, 3 runs (147 atoms): 855 to 2,840 s each on 16 vCPUs (AMD EPYC, Intel Xeon).", "r²SCAN+rVV10 single point, 2 runs (147 atoms): 410 to 2,891 s each on 32 vCPUs (AMD EPYC, Intel Xeon).", "rev-vdW-DF2 relaxation (147 atoms): 713 s on 16 vCPUs (Intel Xeon).", "rev-vdW-DF2 single point (147 atoms): 112 s on 32 vCPUs (AMD EPYC).", "vdW-DF2 relaxation (147 atoms): 1,083 s on 16 vCPUs (AMD EPYC).", "vdW-DF2 single point (147 atoms): 431 s on 32 vCPUs (Intel Xeon)."]}